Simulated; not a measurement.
{"formula": "CsEuSiS4", "space_group": "P2_12_12_1", "property": "Mössbauer parameters", "of": {"nucleus": "151Eu"}, "method": {"name": "r²SCAN+rVV10", "program": "dft", "known_error": "In our tests its isomer shifts missed 26 measured ones by 1.3 mm/s on average, of a range of 14."}, "notes": ["The parameters are for atoms at rest. Velocities are for the γ ray of 21.54 keV. The coupling is eQVzz, for the ground level's tabulated quadrupole moment Q of +903 mb (Stone, IAEA, INDC(NDS)-0833, 2021).", "The isomer shift is against EuF₃, from the density at the nucleus by a straight line that is fitted to the measured shifts of 26 sites. It spreads the shifts of Eu(II) about half as widely again as they are measured. For Eu(III) it has held only in oxides and a fluoride. Beside Cl and Br, r²SCAN left that ion partly divalent, and its shift 4 mm/s too low. We haven't compared this nucleus's calculated couplings with measured ones.", "Spin–orbit coupling is left out, which can move the gradients at and beside Eu. In our tests it moved some heavy elements' by next to nothing, and Bi's in Bi₂Se₃ by over half.", "The gradients are those of the magnetic state, whose order, uneven filling of the orbitals or slight distortion can give a site a gradient or an asymmetry that the structure's symmetry forbids.", "The remaining notes are on the crystal's structure and ground state.", "r²SCAN puts Eu's filled 4f levels too high, which narrows the gap of a compound of divalent Eu or closes it, and its volume can be 5% too small. It also binds trivalent Eu too weakly, by about 0.6 eV for each Eu atom beyond its usual error, in our test against measurement.", "Beside the open 4f shell of trivalent Ce, Eu or Yb, the gap in r²SCAN+rVV10 usually opens at the 4f levels, and was 4 to 8 times too narrow in our tests on five oxides.", "r²SCAN+rVV10 can choose the wrong magnetic order, or give one to a crystal that really has none."], "caution": "The crystal's structure or ground state is in some doubt; see the notes after the results.", "values": {"sites": {"Eu": {"isomer_shift_mm_per_s": -3.1, "quadrupole_coupling_mm_per_s": null}}}, "structure": {"cell": {"a": 6.466, "b": 6.761, "c": 17.56}, "sites": [["Cs", "4a", -0.0094, 0.0098, 0.0324], ["Eu", "4a", 0.2118, 0.529, 0.7254], ["Si", "4a", 0.2152, 0.0192, 0.3357], ["S", "4a", 0.0432, 0.5169, 0.0915], ["S", "4a", 0.0674, 0.7514, 0.8569], ["S", "4a", 0.1116, 0.2467, 0.8468], ["S", "4a", 0.113, 0.0689, 0.2223]], "relaxed_in": "r²SCAN+rVV10", "starting_structure": "a measured one from the Crystallography Open Database"}, "ground_state": {"method": "r²SCAN+rVV10", "program": "dft", "energy_above_hull_meV_per_atom": 0, "magnetic_order": "ferromagnetic", "kind_of_order_is_decided_in_this_method": false}, "notes_on_the_results": {"notes": ["At Eu the calculation gives a quadrupole coupling eQVzz of −4.71 mm/s, from Vzz = −3.75 at 70° to its shortest bond (to S) and η = 0.84, with Vzz in 10²¹ V/m².", "No quadrupole coupling is given as a value, since the f shell isn't half full, and this calculation can't be relied on for which of its orbitals are filled.", "No hyperfine field is given, since in our tests at Eu and Gd its contact part was 3 to 8 times the whole measured field.", "The remaining notes are on the crystal's structure and ground state.", "Learned potentials relaxed some other structures of this formula and put them higher, and DFT didn't calculate them, so one may still be lower.", "Its Eu has a moment of about 6 μB, which marks it as trivalent, or nearly so. The real trivalent ion has no moment in its ground state, since its orbital moment, which is left out here, cancels its spin. r²SCAN+rVV10 also puts its one empty majority-spin 4f level at or just above the Fermi level, which closes any real gap or makes it far too narrow.", "The magnetic order is undecided, since the lowest states are too close to rank with confidence."]}, "run_times": {"this_property": ["r²SCAN+rVV10 single point with electric field gradients (28 atoms, 64 k-points, spin-polarised): 2.7 min on 16 vCPUs (AMD EPYC)."]}}